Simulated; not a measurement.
{"formula": "Ca4RuO6", "space_group": "R-3c", "property": "Raman spectrum", "method": {"name": "harmonic modes at Γ, from force constants by displacements in r²SCAN", "program": "The DFT code, with our own scripts for the modes and their symmetries", "known_error": "In our tests on 11 magnets with a gap, ten of them with a U, half of 62 measured Raman lines were met within 1.2%, and nine in ten within 3.8%."}, "notes": ["Only a few kinds of bond are examined in naming a mode's motion, so it may also stretch others.", "Scattering by magnons is left out.", "The remaining notes are on the crystal's structure and ground state.", "r²SCAN can choose the wrong magnetic order, or give one to a crystal that really has none."], "caution": "The crystal's structure or ground state is in some doubt; see the notes after the results.", "structure": {"cell": {"a": 9.36, "c": 11.047}, "sites": [["Ca", "6a", 0, 0, 0.25], ["Ca", "18e", 0.359, 0, 0.25], ["Ru", "6b", 0, 0, 0], ["O", "36f", 0.0331, 0.1914, 0.397]], "relaxed_in": "r²SCAN", "starting_structure": "a calculated one from the Alexandria database"}, "values": {"lines_allowed_by_symmetry": 14, "strongest_line_cm-1": null, "strongest_line_percent_of_area": null, "strongest_line_efficiency_1e-9_per_cm_per_sr": null, "total_efficiency_1e-9_per_cm_per_sr": null, "lines": [{"frequency_cm-1": 122, "symmetry": "Eg", "kinetic_energy_and_motion": "Ca 71%, O 29%"}, {"frequency_cm-1": 163, "symmetry": "A1g", "kinetic_energy_and_motion": "Ca 95%"}, {"frequency_cm-1": 178, "symmetry": "Eg", "kinetic_energy_and_motion": "Ca 95%"}, {"frequency_cm-1": 212, "symmetry": "Eg", "kinetic_energy_and_motion": "Ca 84%, O 16%"}, {"frequency_cm-1": 230, "symmetry": "A1g", "kinetic_energy_and_motion": "O 96%; turns RuO₆ groups"}, {"frequency_cm-1": 250, "symmetry": "Eg", "kinetic_energy_and_motion": "Ca 73%, O 27%"}, {"frequency_cm-1": 268, "symmetry": "Eg", "kinetic_energy_and_motion": "O 73%, Ca 27%; turns RuO₆ groups"}, {"frequency_cm-1": 319, "symmetry": "Eg", "kinetic_energy_and_motion": "O 61%, Ca 39%; turns RuO₆ groups"}, {"frequency_cm-1": 360, "symmetry": "Eg", "kinetic_energy_and_motion": "O 98%; bends RuO₆ groups"}, {"frequency_cm-1": 401, "symmetry": "Eg", "kinetic_energy_and_motion": "O 98%; bends RuO₆ groups"}, {"frequency_cm-1": 456, "symmetry": "A1g", "kinetic_energy_and_motion": "O 100%; bends RuO₆ groups"}, {"frequency_cm-1": 486, "symmetry": "Eg", "kinetic_energy_and_motion": "O 99%; stretches Ru–O antisymmetrically"}, {"frequency_cm-1": 565, "symmetry": "Eg", "kinetic_energy_and_motion": "O 95%; stretches Ru–O antisymmetrically"}, {"frequency_cm-1": 643, "symmetry": "A1g", "kinetic_energy_and_motion": "O 100%; stretches Ru–O symmetrically"}], "optical_modes_by_where_symmetry_allows_them": {"Raman": "4A1g + 10Eg", "infrared": "6A2u + 11Eu", "neither Raman nor infrared": "5A1u + 6A2g"}}, "ground_state": {"method": "r²SCAN", "program": "dft", "energy_above_hull_meV_per_atom": 15, "magnetic_order": "antiferromagnetic"}, "notes_on_the_results": {"notes": ["The lines' areas aren't calculated. The DFT code gives a magnet's only in a GGA, and in PBEsol without a U this one has no gap, or almost none.", "A separate calculation of its harmonic spectrum, by frozen waves, found no imaginary mode at its own wavevectors.", "The remaining notes are on the crystal's structure and ground state.", "Without a U, the gap in r²SCAN of a compound with moments on an open d shell can be several times too narrow.", "The ground state leaves out spin–orbit coupling, which is strong on Ru, and can change or remove the moments, and with them the order and any gap."]}, "run_times": {"this_property": ["r²SCAN finite-difference Γ-point phonons with their ground state (22 atoms, 128 k-points, spin-polarised): 8.7 min on 16 vCPUs (AMD EPYC).", "PBEsol single point (22 atoms, 32 k-points, spin-polarised): 10 s on 4 vCPUs (AMD EPYC).", "Together these used 2.3 vCPU-hours."]}}